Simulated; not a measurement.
{"formula": "ZrTiO4", "space_group": "I4_1/a", "property": "Seebeck coefficient against doping and temperature", "of": {"carriers": "electrons"}, "method": {"name": "Boltzmann equation at a constant relaxation time, on HSE06's bands with spin–orbit coupling, as our own script fitted them to its levels and r²SCAN's", "program": "The DFT code and BoltzTraP2 26.3.1", "known_error": "In our only tests with gaps over 1 eV in r²SCAN, on three oxides and TiCoSb, whose gaps reach 2.2 eV, it fell short of all 14 measured coefficients, typically by a third."}, "notes": ["BoltzTraP2 interpolated the bands from 198 k-points that symmetry leaves distinct, and misses further points near the edges by about 1 meV.", "Each mass is that of one parabolic band with as many electrons and the same conductivity or Seebeck coefficient.", "While one sign of carrier conducts, the coefficient depends on how the relaxation time changes with energy, and not on its length. The second set of values has scattering in proportion to the density of states, which in doped crystals missed measurements by more, nearly always falling short, and sometimes had the wrong sign.", "Doping only moves the Fermi level in the static crystal's bands, which is crude at 10²¹ per cm³. Phonon drag and polarons are left out, and whether the crystal can be so doped or so heated isn't calculated.", "The remaining notes are on the crystal's structure and ground state.", "In a wide-gap oxide of Ti, V, Nb, Ta, Mo or W, the gap in r²SCAN is typically 0 to 15% below the measured edge of absorption, by our tests."], "caution": "Some of these results are doubtful; see the notes after them.", "values": {"net_doping_per_cm3": [1e+18, 1e+19, 1e+20, 1e+21], "seebeck_coefficient_microvolt_per_K": {"300 K": [-727, -528, -330, -136], "600 K": [-795, -597, -399, -204], "900 K": [-836, -637, -439, -242]}, "seebeck_coefficient_with_scattering_by_density_of_states_microvolt_per_K": {"300 K": [-706, -508, -310, -114], "600 K": [-758, -559, -361, -161], "900 K": [-793, -594, -396, -198]}, "seebeck_coefficient_by_axis_microvolt_per_K": {"a": {"300 K": [-727, -528, -330, -135], "600 K": [-792, -594, -396, -200], "900 K": [-831, -633, -434, -238]}, "c": {"300 K": [-729, -532, -341, -212], "600 K": [-919, -722, -524, -331], "900 K": [-943, -745, -546, -344]}}, "conductivity_over_relaxation_time_1e18_per_ohm_m_s": {"300 K": [0.012, 0.12, 1.2, 12], "600 K": [0.01, 0.1, 1.0, 10], "900 K": [0.0088, 0.088, 0.87, 8.4]}, "conductivity_over_relaxation_time_by_axis_1e18_per_ohm_m_s": {"a": {"300 K": [0.017, 0.17, 1.7, 17], "600 K": [0.015, 0.15, 1.5, 15], "900 K": [0.013, 0.13, 1.3, 12]}, "c": {"300 K": [0.00042, 0.0042, 0.041, 0.39], "600 K": [0.00071, 0.0071, 0.072, 0.83], "900 K": [0.001, 0.01, 0.1, 1.1]}}, "fermi_level_above_the_conduction_band_bottom_eV": {"300 K": [-0.16, -0.1, -0.04, 0.04], "600 K": [-0.37, -0.25, -0.13, 0.0], "900 K": [-0.6, -0.42, -0.24, -0.05]}, "conductivity_mass_in_electron_masses": {"300 K": [2.4, 2.4, 2.4, 2.4], "600 K": [2.7, 2.7, 2.7, 2.8], "900 K": [3.2, 3.2, 3.2, 3.4]}, "seebeck_mass_in_electron_masses": {"300 K": [6.1, 6.1, 6.0, 5.3], "600 K": [5.2, 5.2, 5.2, 5.0], "900 K": [4.7, 4.7, 4.7, 4.6]}, "highest_power_factor_over_relaxation_time_1e10_W_per_m_K2_s": {"300 K": 22, "600 K": 42, "900 K": 49}, "doping_at_that_power_factor_per_cm3": {"300 K": 7e+20, "600 K": 1e+21, "900 K": 1e+21}, "seebeck_coefficient_at_that_power_factor_microvolt_per_K": {"300 K": -167, "600 K": -204, "900 K": -242}, "gap_of_these_bands_eV": 4.88}, "structure": {"origin_choice": 2, "cell": {"a": 4.961, "c": 10.485}, "sites": [["Zr", "4a", 0, 0.25, 0.125], ["Ti", "4b", 0, 0.25, 0.625], ["O", "16f", 0.1858, 0.0157, 0.2888]], "relaxed_in": "r²SCAN", "starting_structure": "a calculated one from the Alexandria database"}, "ground_state": {"method": "r²SCAN", "program": "dft", "energy_above_hull_meV_per_atom": 13, "magnetic_order": "none"}, "notes_on_the_results": {"notes": ["The bands are r²SCAN's, corrected by a fit to HSE06's own levels at 45 k-points. Near the edges the fit misses a point that is left out of it by about 4 meV, on average.", "The bands have a gap of 4.88 eV, against a gap of 3.65 eV in r²SCAN with spin–orbit coupling.", "Within 0.3 eV of their bottom, the conduction bands have minima at the zone-boundary point k = (0.5, 0.5, 0) (one valley, shared by 2 bands), at a point near k = (0, 0, 0.74) (2 valleys, 0.12 eV higher), at the zone-boundary point k = (0, 0, 1) (one valley, 0.14 eV higher) and at Γ (one valley, 0.30 eV higher). Here k is in the reciprocal axes of the conventional cell. Valleys with a barrier of under 15 meV between them count as one.", "The values without an axis are for grains of all orientations side by side. It can conduct under 5% as well along c as it does at best, so the coefficient there is of little use.", "The highest power factor is sought among the dopings of 10¹⁷ to 10²¹ per cm³ that give the coefficient the carriers' own sign, and leave the Fermi level within 0.5 eV of the gap. At 600 and 900 K it is still rising at one of those limits.", "The remaining notes are on the crystal's structure and ground state.", "Another structure of this formula, one from Alexandria in space group P2/c, lies 8 meV per atom below the crystal."]}, "run_times": {"this_property": ["r²SCAN+SOC single point with band energies, 5 runs (12 atoms, 75 k-points): from 8 s (bands at 8 k-points) to 17 s (bands at 77 k-points) on 16 vCPUs (AMD EPYC), summing to 67 s.", "r²SCAN+SOC single point with band energies (12 atoms, 75 k-points, bands at 4 k-points): 10 s on 4 vCPUs (AMD EPYC).", "Gaussian-process model of a hybrid's correction to the bands, 3 runs: 1 to 2 s each on 4 vCPUs, summing to 5 s.", "HSE06+SOC single point with band energies, 2 runs (12 atoms, 32 k-points, light settings): 44 s (bands at 21 k-points) and 44 s (bands at 16 k-points) on 16 vCPUs (AMD EPYC).", "BoltzTraP2, band interpolation and Boltzmann transport (12 atoms, 13 bands, 198 irreducible k-points): 12 s on 4 vCPUs (Intel Xeon).", "BoltzTraP2, band interpolation and search for valleys (12 atoms, 13 bands, 198 irreducible k-points): 3 s on 4 vCPUs (AMD EPYC).", "Together these used 43 vCPU-minutes."]}}